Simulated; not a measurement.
{"formula": "RbCaInF6", "space_group": "Imma", "property": "orbital make-up of the electronic states", "method": {"name": "r²SCAN, with Löwdin's projections of the states", "program": "our DFT code", "known_error": "In our tests on 61 crystals, our DFT code and VASP agreed within 0.05 eV on a centre and 1 point on a share nine times in ten, but another choice of orbitals often changes a share by 10 to 60% of itself, and typically moves a centre by 0.1 eV, or by 0.3 for an early metal's d and 0.7 for a metal's p."}, "notes": ["Our DFT code projects the states on free atoms' orbitals, made orthogonal by Löwdin's method, and our own script averages over energy, so counts and shares are approximate.", "A shell's centre is the mean energy of the middle 80% of its filled states, over all its element's atoms, and its marks are the means around their 10% and 90% points. Its count includes its share of the bonds, so a formally empty shell has one too.", "What a shell has below the lowest energy that is counted, as in the 2s bands of N, O and F, is left out, so its count can be short.", "Energies are from the valence-band top, and states are counted down to −12 eV, or −17 for Rb 4p and In 5s. A shell may have gaps between its marks, so its centre is a mean and needn't be a level. Weight in a distant band can pull a mark far out, and the centre too.", "The shares of the highest filled and the lowest empty state are means over any states that are degenerate with them. Those within 0.3 eV can differ, since a flatter band nearby can outweigh that state.", "The empty d shell of Ca is projected on for the shares, and not for the counts.", "The d shell of Ca is wide enough to take in part of the neighbours' states, so its weight in the filled states can be too high.", "These states are calculated without spin–orbit coupling, which would split In 5p and Rb 4p.", "The remaining notes are on the crystal's structure and ground state.", "The gap of a halide in r²SCAN is typically 25 to 35% too narrow, by our tests."], "caution": "Some of these results are doubtful; see the notes after them.", "values": {"filled_shells": {"Rb 4p": {"electrons_per_atom": 6.0, "centre_eV": -7.68, "lower_mark_eV": -7.8, "upper_mark_eV": -7.6}, "In 5s": {"electrons_per_atom": 0.4, "centre_eV": -4.1, "lower_mark_eV": -4.5, "upper_mark_eV": -2.9}, "In 5p": {"electrons_per_atom": 0.5, "centre_eV": -2.36, "lower_mark_eV": -3.5, "upper_mark_eV": -1.3}, "F 2p": {"electrons_per_atom": 5.7, "centre_eV": -1.15, "lower_mark_eV": -2.7, "upper_mark_eV": -0.3}}, "shares_within_0.3_eV_of_the_valence_band_top_percent": {"F 2p": 97, "Ca 3d": 1, "the rest": 2}, "shares_within_0.3_eV_of_the_conduction_band_bottom_percent": {"In 5s": 30, "F 2p": 9, "Ca 3d": 1, "In 5p": 1, "the rest": 60}, "shares_of_the_highest_filled_state_percent": {"F 2p": 98, "the rest": 2}, "shares_of_the_lowest_empty_state_percent": {"In 5s": 27, "F 2p": 7, "Ca 3d": 1, "the rest": 65}}, "structure": {"cell": {"a": 7.828, "b": 7.983, "c": 11.452}, "sites": [["Rb", "4e", 0, 0.25, 0.5764], ["Ca", "4c", 0.25, 0.25, 0.25], ["In", "4a", 0, 0, 0], ["F", "4e", 0, 0.25, 0.3371], ["F", "4e", 0, 0.25, 0.9435], ["F", "16j", 0.1913, 0.0472, 0.119]], "relaxed_in": "r²SCAN", "starting_structure": "a calculated one from the Alexandria database"}, "ground_state": {"method": "r²SCAN", "program": "our DFT code", "energy_above_hull_meV_per_atom": 72, "magnetic_order": "none"}, "notes_on_the_results": {"notes": ["The highest energy at which Rb 4p holds most of the states is −7.60 eV, and the next band begins 3.05 eV above that.", "The rest of the states lies in shells that aren't named, such as most elements' outer s, or in no orbital, as between the atoms. At the conduction-band bottom it is so large that the named shells are a poor description. Most metals' empty p shells aren't projected on, so their neighbours' counts and shares take in part of that weight."]}, "run_times": {"this_property": ["Our DFT code, r²SCAN single point with density of states, 2 runs (18 atoms, 5×5×5 k-mesh, 10×10×10 k-mesh for the density of states): 53 to 62 s each on 16 vCPUs (Intel Xeon).", "Of these, the runs added for the analysis of the shells (methods run: r²SCAN) used 14 vCPU-minutes.", "Of these, the runs added for the analysis of the band edges (methods run: r²SCAN) used 17 vCPU-minutes.", "A calculation may also rest on runs that weren't added for it."]}}